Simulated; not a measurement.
{"material": "amorphous Y₀.₆Al₀.₄O₁.₅ on Si", "family": "amorphous insulators on silicon, germanium and other cubic channels", "design": {"channel": "Si", "host": "Y", "guest": "Al", "share": 0.4, "nitrogen": 0}, "what": "one cell of amorphous Y₀.₆Al₀.₄O₁.₅", "formula": "Al17Y25O63", "method": "Quenched from the melt with the learned potential PET-MAD, which also gave the vibrations, and relaxed with its cell in r²SCAN (our DFT code). The gap with vibrations is from one snapshot, so its difference from the gap at rest is noisy. A gap is at Γ. It passes over one filled level for every 20 anions, and up to as many empty ones that are spread over fewer than ten atoms. The optical permittivity is from r²SCAN in VASP.", "check_against_measurements": {"summary": "This method failed its check, against internal photoemission from one group on 12 channels and photoemission from seven groups on silicon. Between channels, a change in the insulator's conduction edge over the channel's valence edge was 0.68 eV off (root mean square), where 0.5 was allowed and predicting no change gives 0.70. A change of insulator was 0.69 eV off for electrons, against 0.64, and 0.87 for holes, against 0.92. Without silica, both were about twice as far off as predicting no change. Against internal photoemission, the conduction edges of insulators other than silica lay 0.5 eV too low on silicon, on average, and 0.5 eV too high on germanium. Barriers for holes were 0.7 eV too high on average, and Al₂O₃'s and HfO₂'s on silicon 0.9 to 2.3 eV too high. Nine of the alloy channels weren't compared, SiGe among them. The channel's gap, which the barrier for electrons subtracts, is unchecked, as are the density, the permittivity and the bonds.", "properties": {}}, "caveats": ["By our own rule, a cell is partly crystallised if its cations' strongest Bragg peak is over half a perfect crystal's. Glassy ones have 0.15 to 0.4 of it, and some lie between.", "The hybrid's gaps of these glasses can miss those of real films by about 2 eV either way. Silica's is 9.9 eV against a measured 8.9 (Afanas'ev and Stesmans, 2000)."], "quench_ps": 13.8, "partly_crystallised": false, "density_g_cm3": 4.198, "optical_permittivity_zz": 3.276, "gap_ev": {"r2scan": 4.194, "hse06": 5.218, "dielectric_dependent_pbe0": 6.466, "dielectric_dependent_pbe0_with_vibrations": 5.87}, "cations": {"Al": {"anions_around": 4.176, "median_bond_angstrom": 1.769}, "Y": {"anions_around": 6.24, "median_bond_angstrom": 2.292}}, "largest_force_left_ev_angstrom": 0.047, "structure_from_learned_potential": {"lattice_angstrom": [[11.344, 0.0, 0.0], [0.0, 11.344, 0.0], [0.0, 0.0, 11.344]], "sites_fractional": [["O", 0.1555, 0.1978, 0.6316], ["Al", 0.0684, 0.8397, 0.7479], ["Y", 0.7701, 0.9261, 0.2426], ["Y", 0.9867, 0.5747, 0.6535], ["Al", 0.2957, 0.6807, 0.6984], ["O", 0.6823, 0.6264, 0.0079], ["O", 0.4434, 0.4541, 0.0572], ["Al", 0.374, 0.3806, 0.1741], ["O", 0.1118, 0.988, 0.7211], ["O", 0.3342, 0.9141, 0.132], ["Y", 0.6085, 0.248, 0.4402], ["O", 0.3958, 0.2315, 0.1239], ["O", 0.5978, 0.0461, 0.5687], ["Al", 0.2344, 0.453, 0.8154], ["O", 0.2962, 0.7084, 0.0159], ["O", 0.7905, 0.4949, 0.6696], ["O", 0.8015, 0.7255, 0.201], ["O", 0.5117, 0.5497, 0.5722], ["O", 0.5447, 0.2392, 0.7693], ["Y", 0.1741, 0.7665, 0.157], ["O", 0.3046, 0.9615, 0.8946], ["O", 0.0981, 0.9544, 0.1612], ["Al", 0.8394, 0.3453, 0.6376], ["O", 0.5699, 0.4709, 0.8423], ["O", 0.5022, 0.785, 0.4518], ["O", 0.3991, 0.0679, 0.3235], ["O", 0.8902, 0.09, 0.2074], ["Y", 0.9302, 0.5937, 0.278], ["O", 0.0692, 0.7134, 0.3132], ["O", 0.5784, 0.1199, 0.0123], ["O", 0.6326, 0.2955, 0.2327], ["Y", 0.4153, 0.6089, 0.4156], ["Y", 0.082, 0.3331, 0.0512], ["Y", 0.3016, 0.1538, 0.4704], ["O", 0.3954, 0.801, 0.7019], ["O", 0.7514, 0.2455, 0.5644], ["O", 0.8109, 0.92, 0.0543], ["O", 0.924, 0.2183, 0.0121], ["Y", 0.471, 0.6097, 0.9497], ["O", 0.1476, 0.4523, 0.6873], ["Al", 0.3908, 0.9379, 0.7697], ["Y", 0.4462, 0.8769, 0.2948], ["O", 0.3012, 0.7479, 0.3157], ["O", 0.8635, 0.937, 0.641], ["O", 0.8586, 0.3131, 0.7868], ["O", 0.8848, 0.903, 0.4065], ["Y", 0.7908, 0.0619, 0.5161], ["Al", 0.6034, 0.4493, 0.2788], ["O", 0.9272, 0.6072, 0.8426], ["Y", 0.0249, 0.0375, 0.3295], ["Y", 0.4666, 0.405, 0.6919], ["Al", 0.5128, 0.1194, 0.6784], ["O", 0.1423, 0.4763, 0.9351], ["O", 0.9694, 0.389, 0.5667], ["Y", 0.2279, 0.1365, 0.8108], ["Y", 0.5741, 0.8545, 0.6148], ["O", 0.3136, 0.3192, 0.823], ["Al", 0.6888, 0.627, 0.1636], ["O", 0.152, 0.1555, 0.9927], ["O", 0.9239, 0.4544, 0.0256], ["Y", 0.8183, 0.3136, 0.1565], ["Y", 0.6289, 0.9474, 0.9565], ["O", 0.4959, 0.8085, 0.9491], ["O", 0.1634, 0.7217, 0.7666], ["O", 0.1699, 0.9862, 0.4772], ["Y", 0.52, 0.2935, 0.9537], ["Al", 0.3563, 0.8485, 0.9943], ["O", 0.9689, 0.8743, 0.8653], ["O", 0.7529, 0.4916, 0.2103], ["Al", 0.8156, 0.2186, 0.898], ["O", 0.811, 0.0694, 0.8615], ["O", 0.5683, 0.6112, 0.2598], ["Y", 0.2593, 0.0892, 0.1456], ["Al", 0.0827, 0.0613, 0.589], ["Y", 0.699, 0.5799, 0.5266], ["Al", 0.1142, 0.3417, 0.5824], ["Al", 0.8762, 0.8024, 0.5292], ["Al", 0.1348, 0.3301, 0.308], ["O", 0.1937, 0.3435, 0.4498], ["O", 0.3472, 0.5578, 0.7845], ["O", 0.5902, 0.9266, 0.1758], ["Y", 0.551, 0.123, 0.1965], ["Al", 0.0175, 0.5629, 0.9623], ["O", 0.1614, 0.1747, 0.2929], ["O", 0.7361, 0.831, 0.836], ["Y", 0.1672, 0.7816, 0.4577], ["O", 0.4515, 0.2461, 0.5538], ["O", 0.6852, 0.0839, 0.3477], ["O", 0.5376, 0.9859, 0.7779], ["O", 0.2669, 0.6495, 0.548], ["Al", 0.8402, 0.9341, 0.7911], ["O", 0.8912, 0.6353, 0.4708], ["O", 0.7174, 0.3148, 0.9773], ["O", 0.6647, 0.4288, 0.4203], ["O", 0.7291, 0.7669, 0.5646], ["Y", 0.8461, 0.7493, 0.982], ["O", 0.974, 0.1203, 0.4995], ["O", 0.3583, 0.063, 0.6753], ["Y", 0.7623, 0.479, 0.8741], ["Y", 0.9674, 0.0322, 0.0314], ["O", 0.9955, 0.3747, 0.25], ["O", 0.0185, 0.6761, 0.0667], ["O", 0.219, 0.3882, 0.1893], ["O", 0.4444, 0.4224, 0.3075], ["O", 0.015, 0.7741, 0.6062]]}, "structure_after_r2scan": {"lattice_angstrom": [[11.453, 0.069, -0.358], [0.069, 11.231, -0.084], [-0.358, -0.084, 11.357]], "sites_fractional": [["O", 0.1286, 0.193, 0.6443], ["Al", 0.0729, 0.8423, 0.7447], ["Y", 0.7829, 0.8982, 0.2284], ["Y", 0.986, 0.5773, 0.6505], ["Al", 0.2925, 0.6766, 0.7067], ["O", 0.7156, 0.6358, 0.9739], ["O", 0.4093, 0.4396, 0.0459], ["Al", 0.3629, 0.3756, 0.1734], ["O", 0.1265, 0.9825, 0.7198], ["O", 0.3641, 0.9223, 0.1483], ["Y", 0.5798, 0.3189, 0.4523], ["O", 0.3846, 0.2212, 0.1409], ["O", 0.603, 0.0316, 0.5745], ["Al", 0.235, 0.4477, 0.8194], ["O", 0.3121, 0.7185, 0.0267], ["O", 0.7795, 0.5048, 0.6673], ["O", 0.8151, 0.7082, 0.1995], ["O", 0.5174, 0.489, 0.559], ["O", 0.5418, 0.2234, 0.7862], ["Y", 0.1783, 0.7594, 0.1565], ["O", 0.3217, 0.9621, 0.9007], ["O", 0.1016, 0.9467, 0.1656], ["Al", 0.8316, 0.3562, 0.6407], ["O", 0.5682, 0.4644, 0.864], ["O", 0.5237, 0.7322, 0.4711], ["O", 0.3894, 0.0573, 0.3518], ["O", 0.8769, 0.076, 0.2034], ["Y", 0.9273, 0.564, 0.2852], ["O", 0.0746, 0.686, 0.3056], ["O", 0.5926, 0.1073, 0.0437], ["O", 0.6021, 0.3175, 0.174], ["Y", 0.3964, 0.591, 0.4333], ["Y", 0.0732, 0.3365, 0.0582], ["Y", 0.2851, 0.1398, 0.4891], ["O", 0.3967, 0.7928, 0.7058], ["O", 0.7258, 0.2668, 0.5735], ["O", 0.8106, 0.9072, 0.0413], ["O", 0.9237, 0.2175, 0.0265], ["Y", 0.4715, 0.605, 0.9745], ["O", 0.139, 0.4525, 0.6916], ["Al", 0.3849, 0.9352, 0.766], ["Y", 0.4513, 0.8732, 0.3291], ["O", 0.3023, 0.7493, 0.3335], ["O", 0.8992, 0.0079, 0.6429], ["O", 0.865, 0.314, 0.7871], ["O", 0.893, 0.8985, 0.3963], ["Y", 0.7735, 0.0928, 0.4984], ["Al", 0.5982, 0.4631, 0.2363], ["O", 0.9351, 0.6061, 0.8281], ["Y", 0.0207, 0.0408, 0.3321], ["Y", 0.4629, 0.3891, 0.7145], ["Al", 0.5091, 0.1172, 0.6728], ["O", 0.1506, 0.4706, 0.9391], ["O", 0.9559, 0.3913, 0.5667], ["Y", 0.2229, 0.1323, 0.8175], ["Y", 0.5947, 0.8517, 0.6407], ["O", 0.3093, 0.3105, 0.816], ["Al", 0.7162, 0.6145, 0.1248], ["O", 0.1449, 0.1483, 0.9961], ["O", 0.937, 0.4691, 0.0165], ["Y", 0.7984, 0.2796, 0.1711], ["Y", 0.6396, 0.9586, 0.9391], ["O", 0.5189, 0.8134, 0.9716], ["O", 0.1613, 0.7182, 0.7662], ["O", 0.1447, 0.9808, 0.4848], ["Y", 0.5318, 0.2893, 0.9772], ["Al", 0.3795, 0.8561, 0.009], ["O", 0.9716, 0.8865, 0.852], ["O", 0.7651, 0.4778, 0.1841], ["Al", 0.8248, 0.2245, 0.8998], ["O", 0.8114, 0.0742, 0.8692], ["O", 0.5705, 0.6006, 0.1603], ["Y", 0.2553, 0.0814, 0.1564], ["Al", 0.0451, 0.0585, 0.597], ["Y", 0.6856, 0.5988, 0.5187], ["Al", 0.0991, 0.3368, 0.5891], ["Al", 0.8815, 0.7887, 0.5025], ["Al", 0.1321, 0.3234, 0.3169], ["O", 0.1841, 0.3382, 0.4645], ["O", 0.3462, 0.5522, 0.7897], ["O", 0.6091, 0.9366, 0.2628], ["Y", 0.543, 0.1219, 0.2209], ["Al", 0.0311, 0.5666, 0.9504], ["O", 0.1608, 0.1688, 0.2997], ["O", 0.7406, 0.8538, 0.794], ["Y", 0.158, 0.7773, 0.4549], ["O", 0.449, 0.2352, 0.5638], ["O", 0.6822, 0.1823, 0.3477], ["O", 0.5312, 0.982, 0.7754], ["O", 0.2606, 0.6437, 0.5543], ["Al", 0.8501, 0.9592, 0.7735], ["O", 0.8861, 0.631, 0.4645], ["O", 0.7255, 0.3108, 0.9747], ["O", 0.6679, 0.4731, 0.3802], ["O", 0.746, 0.7873, 0.5585], ["Y", 0.8624, 0.7528, 0.9449], ["O", 0.9606, 0.1383, 0.4791], ["O", 0.3525, 0.0592, 0.6707], ["Y", 0.7656, 0.4765, 0.8727], ["Y", 0.9671, 0.0289, 0.0328], ["O", 0.991, 0.3638, 0.2543], ["O", 0.0362, 0.6971, 0.0349], ["O", 0.2134, 0.3866, 0.2053], ["O", 0.4472, 0.4368, 0.2999], ["O", 0.0078, 0.7806, 0.6031]]}, "run_times": ["r²SCAN and HSE06 on the channel's crystal in our DFT code (8 atoms): 26 s on 16 vCPUs (Intel Xeon).", "melt, quench and vibrations of the glass with PET-MAD, 6 runs (105 atoms): 1,989 to 2,184 s each on 4 vCPUs (AMD EPYC).", "r²SCAN relaxation of the glass in our DFT code, 6 runs (105 atoms): 94 to 702 s each on 16 vCPUs (AMD EPYC, Intel Xeon).", "levels of the glass in our DFT code, once with HSE06 and twice with dielectric-dependent PBE0, 6 runs (105 atoms): 182 to 399 s each on 16 vCPUs (AMD EPYC, Intel Xeon).", "melt and quench of the insulator on the channel with PET-MAD, 10 runs (224 atoms): 549 to 5,176 s each on 16 vCPUs (AMD EPYC, Intel Xeon).", "r²SCAN relaxation of the stack in our DFT code, 10 runs (224 atoms): 84 to 418 s each on 16 vCPUs (AMD EPYC, Intel Xeon)."]}